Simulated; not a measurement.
{"formula": "PbAs2O6", "space_group": "P-31m", "property": "spin–orbit splittings at the band edges", "method": {"name": "r²SCAN with spin–orbit coupling", "program": "dft", "known_error": "In our tests on 11 semiconductors with no atom heavier than tellurium, r²SCAN's split-off energies were typically 5% under the measured ones (in Carrier and Wei, arXiv:cond-mat/0403409), while its gaps are usually too narrow, and its spin splittings have had only one test against measurement (Sakano et al., arXiv:1205.3005)."}, "notes": ["The bands, and so the gap, were made self-consistent with spin–orbit coupling, with no atom moved.", "The crystal has an inversion, which with time reversal keeps every level twofold, so no band's spins are split.", "Coordinates of k are in the reciprocal axes of the conventional cell.", "The remaining notes are on the crystal's structure and ground state.", "The gap in r²SCAN is typically 20 to 30% too narrow, by our tests.", "With spin–orbit coupling a gap in r²SCAN is usually too narrow, so it needn't be nearer the real one than the gap without."], "structure": {"cell": {"a": 4.889, "c": 5.528}, "sites": [["Pb", "1a", 0, 0, 0], ["As", "2d", "1/3", "2/3", 0.5], ["O", "6k", 0.3841, 0, 0.3127]], "relaxed_in": "r²SCAN", "starting_structure": "a calculated one from the Materials Project"}, "values": {"r²SCAN_gap_without_the_coupling_eV": 3.03, "r²SCAN_gap_with_the_coupling_eV": 2.86, "valence_top_at": "near k = (0.33, 0.33, 0.19)", "conduction_bottom_at": "A", "valence_spin_splitting_meV": 0, "valence_spin_splitting_coefficient_α_eV_Å": 0, "conduction_spin_splitting_meV": 0, "conduction_spin_splitting_coefficient_α_eV_Å": 0}, "ground_state": {"method": "r²SCAN", "program": "dft", "energy_above_hull_meV_per_atom": 0, "magnetic_order": "none"}, "notes_on_the_results": {"notes": ["Without the coupling, neither edge is a threefold level that lies clear of the other bands, so no split-off energy is given."]}, "run_times": {"this_property": ["r²SCAN+SOC single point with band energies (9 atoms, 81 k-points, with a search for the band edges over many further k-points): 7 s on 16 vCPUs (AMD EPYC)."]}}